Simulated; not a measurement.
{"fragment": "SiCl(CH3)2", "formula": "SiC2H6Cl", "face": "Ni(111)", "about": "Part of a network of reactions for the thermal atomic layer deposition of Ni on itself. The slab was cut from the crystal at rev-vdW-DF2's lattice (a = 3.497 Å), and is 6.1 Å thick, with its lowest 50% of atoms held. It's a magnet in rev-vdW-DF2, with up to 0.7 μB on an atom, and the learned potentials that proposed its structures take no spin. In rev-vdW-DF2's tests of this slab with Cl, CO and an adatom, a finer k-mesh than the energies' moved an energy of adsorption by up to 0.01 eV (0.8%), a wider cell (where the site was the same) by 0.007 eV (0.4%), and more held layers by 0.01 eV (0.6%), where the percentages are of those energies' mean size. r²SCAN+rVV10 makes the clean slab a stronger magnet than rev-vdW-DF2 does (0.81 μB an atom against 0.65), and can stand apart on it: counted from CH₄ and H₂, it puts a C atom 0.48 eV higher, against at most 0.13 on the pure metals without spin.", "method": "Plane-wave PAW DFT. rev-vdW-DF2 made the structures and vibrations, from starts that learned potentials proposed, and r²SCAN+rVV10, optB88-vdW and RPBE are single points on those structures. optB88-vdW is close kin to rev-vdW-DF2, so their agreement shows little, and RPBE has no dispersion, so it binds large fragments too weakly. A star marks what is adsorbed. Each fragment is alone in its cell on a clean face, where a film that grows is crowded and rough. Energies are electronic, with no zero-point energy unless they say so. The slab is Ni64, with its lowest 32 atoms held, in a cell of 0.85 nm² by 22.5 Å, with a dipole correction. Its k-mesh is 2×2 shifted for structures and 3×3 shifted for energies, which are extrapolated from a Gaussian smearing of 0.2 eV. Each energy had a search for lower electronic states. rev-vdW-DF2's also tested for a magnet, and the other methods have spin only where it found one. Free molecules and solids were relaxed in rev-vdW-DF2 too, in cells and meshes of their own, and each method has one cutoff for them and the slab. Atoms count as bonded within 1.22 times the sum of their covalent radii plus 0.1 Å, and hollows of different stacking aren't told apart. Wavenumbers are with the slab held still, so by the reduced mass the stretch of a bond to one of its atoms is too low, by up to about half where that atom is much the lighter.", "search": "The learned potential PET-MAD relaxed 112 starts, which were made by docking it at random sites. It then tried 64 changes to the lowest. Another learned potential relaxed 144 more starts. DFT relaxed 5 of the proposed structures.", "known_errors": ["Against 9 binding energies of H, O and small molecules on Ru, Rh and Ir, derived from measurements, the mean absolute error was 0.33 eV (29% of the mean size) in rev-vdW-DF2, 0.49 (43%) in r²SCAN+rVV10, 0.33 (29%) in optB88-vdW and 0.29 (25%) in RPBE. In rev-vdW-DF2, all of them were too strong. RPBE's error is mostly that of NH₃ and two alkanes, which it binds too weakly or not at all. In rev-vdW-DF2, 7 differences between them of over 0.2 eV (0.61 on average) were 25% off, and 100% had the right sign. So rev-vdW-DF2 missed our pass mark (0.2 eV and 25%, with differences under 50% off and 85% right in sign). Trends between faces are barely tested. No measured case had a halogen, a precursor or a large ligand, or was on Mo or a compound.", "A random 75 early fragments were searched again, about three times as hard and from another seed. In rev-vdW-DF2 that found a state over 0.1 eV lower (3% of a mean formation energy) in 6 of them, by at most 0.8 eV. The larger ones among them had had about 50 to 65 starts on PET-MAD, where later ones have 112."], "first_starts_that_became_something_else_on_PET-MAD": {"Si(CH3)2* + Cl*": 76}, "formation_energy_eV": {"reaction": "2 CH4(g) + SiH4(g) + HCl(g) → SiCl(CH3)2* + 3.5 H2(g)", "rev-vdW-DF2": -1.73, "r²SCAN+rVV10": -1.88, "optB88-vdW": -1.79, "RPBE": -0.36, "range": "1.52 eV, 106% of their mean size (0.15 eV without RPBE)", "signs": "agree"}, "in_rev-vdW-DF2": {"bonded": "Si to 1 Ni; Cl to 1 Ni", "bonds_to_the_slab_Å": {"Si5–Ni(s)": [2.2], "Cl10–Ni(s)": [2.34]}, "own_bonds_Å": {"C1–Si5": 1.88, "Si5–C6": 1.88, "Si5–Cl10": 2.23}, "bader_charge_e": 0.18, "bader_charges_e": {"C1": -0.7, "Si5": 2.13, "C6": -0.71, "Cl10": -0.66}, "work_function_eV": {"clean": 5.33, "with_it": 4.72}, "d_band_centre_of_the_bonded_atoms_when_clean_eV": -1.46, "moment_of_the_cell_μB": {"clean": 41.45, "with_it": 40.74}, "largest_move_of_a_slab_atom_Å": 0.13, "wavenumbers_cm-1": "34 39 42 134 141 169 174 179 186 211 300 337 636 663 724 736 773 832 1217 1227 1381 1385 1390 1401 2919 2923 2999 3002 3005 3016", "poses_and_their_eV_above_it_on_the_structures_mesh": [["Si to 1 Ni; Cl to 1 Ni", 0.0], ["Si to 3 Ni; Cl to 1 Ni", 0.0]], "structure_Å": "C1 0.00 0.00 3.24; H2 0.59 -0.93 3.22; H3 -0.08 0.35 4.28; H4 -1.01 -0.22 2.86; Si5 0.87 1.30 2.19; C6 2.40 1.87 3.13; H7 2.13 2.04 4.19; H8 2.82 2.80 2.72; H9 3.18 1.10 3.08; Cl10 -0.47 3.05 2.47; Ni(s) 0.87 0.84 0.04; Ni(s) -0.40 2.99 0.13"}, "run_times": ["a search for a fragment's poses with the learned potential PET-MAD (74 atoms): 949 s on 16 vCPUs (Intel Xeon).", "relaxations with a learned potential, and not DFT (74 atoms): 17 s on one shared H100.", "rev-vdW-DF2 relaxation of a slab, 6 runs (64 to 74 atoms): 78 to 707 s each on 16 vCPUs (AMD EPYC, Intel Xeon).", "rev-vdW-DF2 single point on a slab, with a search for lower electronic states, 3 runs (64 to 74 atoms): 139 to 168 s each on 16 vCPUs (AMD EPYC, Intel Xeon).", "r²SCAN+rVV10 single point on a slab, with a search for lower electronic states, 2 runs (64 to 74 atoms): 550 to 589 s each on 16 vCPUs (AMD EPYC, Intel Xeon).", "optB88-vdW single point on a slab, with a search for lower electronic states, 2 runs (64 to 74 atoms): 158 to 302 s each on 16 vCPUs (AMD EPYC, Intel Xeon).", "RPBE single point on a slab, with a search for lower electronic states, 2 runs (64 to 74 atoms): 316 to 361 s each on 16 vCPUs (Intel Xeon).", "rev-vdW-DF2 force constants of an adsorbate by finite differences in the DFT code, 2 runs (74 atoms): 561 to 621 s each on 16 vCPUs (AMD EPYC)."]}